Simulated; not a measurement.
{"formula": "Ca2Pd4GeAs3", "space_group": "P-4m2", "property": "plasma frequency and Fermi velocity", "method": {"name": "r²SCAN", "program": "Our DFT code and BoltzTraP2 26.3.1", "known_error": "In our tests on 28 metals, its plasma frequencies missed the measured ones by 13% in the median and were mostly too high, most of all in the magnets Fe and FeSn, at 1.7 and 2.6 times the measured."}, "notes": ["BoltzTraP2 interpolated the bands from 702 irreducible k-points. The sums over the Fermi surface are at 300 K, without spin–orbit coupling. The plasma frequency is Drude's, unscreened. All electrons are taken to have one mean free path λ, which isn't calculated. Correlations that make electrons heavier are left out."], "structure": {"cell": {"a": 4.263, "c": 10.424}, "sites": [["Ca", "2g", 0, 0.5, 0.2435], ["Pd", "1a", 0, 0, 0], ["Pd", "1b", 0.5, 0.5, 0], ["Pd", "2g", 0, 0.5, 0.6314], ["Ge", "1c", 0.5, 0.5, 0.5], ["As", "1d", 0, 0, 0.5], ["As", "2g", 0, 0.5, 0.8651]], "relaxed_in": "r²SCAN", "starting_structure": "a calculated one from the Alexandria database"}, "values": {"plasma_frequency_eV": 4.36, "rms_fermi_velocity_1e5_m_per_s": 5.38, "resistivity_times_mean_free_path_1e-16_ohm_m2": 14.8, "lowest_plasma_frequency_eV": 4.13, "highest_plasma_frequency_eV": 4.47, "resistivity_times_mean_free_path_along_best_axis_1e-16_ohm_m2": 13.7, "resistivity_times_mean_free_path_along_worst_axis_1e-16_ohm_m2": 17.6}, "ground_state": {"method": "r²SCAN", "program": "our DFT code", "energy_above_hull_meV_per_atom": 61, "magnetic_order": "none"}, "repeats": [{"of": "a sum over the Fermi surface", "report": ["Fermi surface at 300 K, on the structure that our DFT code relaxed, by BoltzTraP2 on VASP's bands in r²SCAN without spin–orbit coupling.", "The plasma frequency is 4.44 eV in the ab plane and 4.06 along c, with a root mean square of 4.32. The root-mean-square velocity is 5.30 × 10⁵ m/s. On its own k-mesh and at 300 K, this sum has 0.48 states per eV and atom at the Fermi level.", "With one mean free path for all electrons, the resistivity times that path is 13.7 × 10⁻¹⁶ Ω m² in the ab plane and 18.0 along c, with a harmonic mean of 14.9.", "Each run chooses its own uniform k-mesh, which here has 2,904 points, so part of any difference from another run may be the mesh's."], "run_times": {"this_calculation": ["BoltzTraP2, band interpolation and Boltzmann transport, 3 runs (10 atoms, 6 bands): from 6 s (50 irreducible k-points) to 8 s (276 irreducible k-points) on 4 vCPUs (AMD EPYC), summing to 20 s."]}}], "notes_on_the_results": {"notes": ["The plasma frequency is 4.47 eV in the ab plane and 4.13 along c, with a root mean square of 4.36. On their own k-mesh, these sums have 0.48 states per eV and atom at the Fermi level.", "The resistivity times λ is 13.7 × 10⁻¹⁶ Ω m² in the ab plane and 17.6 along c, with a harmonic mean of 14.8."]}, "run_times": {"this_property": ["Our DFT code, r²SCAN single point with band energies (10 atoms, 256 k-points, bands at 50 k-points): 28 s on 4 vCPUs (AMD EPYC).", "Our DFT code, r²SCAN single point with band energies, 6 runs (10 atoms, 256 k-points): from 16 s (bands at 126 k-points) to 37 s (bands at 320 k-points) on 16 vCPUs (AMD EPYC), summing to 2.9 min.", "BoltzTraP2, band interpolation and Boltzmann transport, 4 runs (10 atoms, 6 bands): from 6 s (50 irreducible k-points) to 9 s (702 irreducible k-points) on 4 vCPUs (AMD EPYC), summing to 29 s.", "Together these used 50 vCPU-minutes."]}}